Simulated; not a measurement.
{"formula": "Np2ClF5", "space_group": "Immm", "property": "band gap", "method": {"name": "HSE06, without phonons or spin–orbit coupling", "program": "dft", "known_error": "We have no test on such magnets, and in our tests on four magnetic dioxides of actinides HSE06 missed the measured gap by 0.3 eV on average."}, "notes": ["Whether the gap is direct is judged in the zone of the magnetic cell, which is twice as large as the crystal's primitive cell and folds its bands.", "Spin–orbit coupling, which is left out, splits a partly filled f shell, and may change this gap markedly.", "The remaining notes are on the crystal's structure and ground state.", "A partly filled 5f shell has several states in r²SCAN, and a calculation can end in one that is up to 0.1 eV per atom above the lowest, with another gap and another ranking of the magnetic orders.", "The ground state's moments on neptunium are the spins alone, without the orbital moments that spin–orbit coupling brings. The real moments on neptunium, and their order, may be quite different, or they may vanish.", "r²SCAN puts the filled 5f levels of neptunium too high and the empty ones too low, so the real gap may be much wider than r²SCAN's, as it was by 1.5 to 2 eV in our tests of three dioxides.", "r²SCAN can choose the wrong magnetic order, or give one to a crystal that really has none."], "caution": "The crystal's structure or ground state is in some doubt; see the notes after the results.", "values": {"band_gap_eV": 3.82, "gap_type": "indirect", "least_direct_gap_eV": 3.9, "band_gap_with_spin_orbit_eV": null}, "structure": {"cell": {"a": 3.974, "b": 7.245, "c": 9.323}, "sites": [["Np", "4i", 0, 0, 0.2592], ["Cl", "2b", 0, 0.5, 0.5], ["F", "2c", 0.5, 0.5, 0], ["F", "8l", 0, 0.3212, 0.1831]], "relaxed_in": "r²SCAN", "starting_structure": "a calculated one from the Alexandria database"}, "ground_state": {"method": "r²SCAN", "program": "dft", "energy_above_hull_meV_per_atom": 33, "band_gap_eV": 1.94, "band_gap_with_spin_orbit_eV": 1.77, "magnetic_order": "antiferromagnetic", "kind_of_order_is_decided_in_this_method": false}, "notes_on_the_results": {"notes": ["HSE06 with spin–orbit coupling isn't set up here for magnets. The change that the coupling makes in r²SCAN would leave a gap of 3.65 eV, but what it does to this partly filled shell there needn't hold in HSE06.", "The remaining notes are on the crystal's structure and ground state.", "Its orders lie further apart than couplings of spins could put them, mostly by their fillings of the 5f orbitals, so the order is in doubt."]}, "run_times": {"this_property": ["HSE06 single point with band energies, 2 runs (16 atoms, 36 k-points, bands at 5 k-points, spin-polarised): 7.8 to 8.5 min each on 16 vCPUs (Intel Xeon).", "PBEsol+U single point, 2 runs (16 atoms, 15 k-points, spin-polarised): 21 to 35 s each on 4 vCPUs (Intel Xeon).", "PBEsol+U search for the lowest filling of the orbitals (16 atoms, 15 k-points, spin-polarised, light settings): 92 s on 4 vCPUs (Intel Xeon).", "Together these used 4.5 vCPU-hours."]}}